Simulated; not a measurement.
{"formula": "SrIn2As2", "space_group": "P6_3/mmc", "property": "relaxed structure and ground state", "method": {"name": "PBEsol", "program": "dft", "in_general": "The crystal is relaxed with density functional theory in a plane-wave PAW code, using PBEsol, a GGA functional, with spin. DFT starts from a learned potential's guess (PET-MAD or PET-OMat) where that lies near the starting structure, and from the starting structure too where the guess goes far. A few collinear magnetic orders are tried wherever a moment survives, and the relaxation keeps the starting symmetry unless such an order lowers it. All this is at 0 K, for perfectly ordered crystals, without zero-point energy, spin–orbit coupling, a Hubbard U or long-range dispersion forces."}, "structure": {"cell": {"a": 4.227, "c": 17.991}, "sites": [["Sr", "2a", 0, 0, 0], ["In", "4f", "1/3", "2/3", 0.1728], ["As", "4f", "1/3", "2/3", 0.6081]], "relaxed_in": "PBEsol", "starting_structure": "a calculated one from the Materials Project", "before_relaxation": {"space_group": "P6_3/mmc", "cell": {"a": 4.259, "c": 18.205}, "sites": [["Sr", "2a", 0, 0, 0], ["In", "4f", "1/3", "2/3", 0.1731], ["As", "4f", "1/3", "2/3", 0.6088]]}}, "values": {"volume_Å3_per_atom": 27.85, "density_g_per_cm3": 5.57, "formation_energy_eV_per_atom": -0.612, "band_gap_eV": 0.0, "magnetic_order": "none"}, "notes_on_the_results": {"notes": ["Relaxed SrIn₂As₂: space group P6_3/mmc, 10 atoms in the primitive cell, 27.85 Å³ per atom, 5.57 g/cm³", "Neighbours: Sr has 6 As at 3.12 Å [SrAs₆ octahedron, angles 85 to 95°]. In has 3 As at 2.70 Å and 1 In at 2.78 Å [InAs₃, with angles of 103°]. As has 3 In at 2.70 Å and 3 Sr at 3.12 Å. The shortest Sr–In distance is 3.95 Å.", "Formation energy: −0.612 eV per atom, from fcc Sr (space group Fm-3m), tetragonal In (space group I4/mmm) and grey As (space group R-3m).", "Magnetism: no moments survive from a start with parallel spins.", "Band gap (PBEsol): none, or under 0.05 eV, as the valence and conduction bands touch or nearly do. They are at most 0.01 eV apart, and the search goes no further. The density of states at the Fermi level, averaged over about 0.1 eV, is under 0.02 per eV per atom."]}, "run_times": {"this_calculation": ["PBEsol single point, 2 runs (10 atoms): 8 s (243 k-points) and 13 s (54 k-points, spin-polarised) on 4 vCPUs (AMD EPYC).", "PBEsol relaxation (10 atoms, 98 k-points, 6 steps): 16 s on 4 vCPUs (AMD EPYC).", "PBEsol single point with band energies, 4 runs (10 atoms, 128 k-points): from 10 s (bands at 27 k-points) to 13 s (bands at 14 k-points) on 4 vCPUs (AMD EPYC), summing to 47 s.", "PBEsol single point with band energies (10 atoms, 128 k-points, bands at 246 k-points): 10 s on 16 vCPUs (AMD EPYC).", "Together these used 8.3 vCPU-minutes."]}}